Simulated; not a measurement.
{"formula": "Ba4Ru3O10", "space_group": "I4/mmm", "property": "electric field gradients and quadrupole couplings", "method": {"name": "r²SCAN", "program": "dft", "known_error": "In our tests on 74 crystals, none a known magnet or with a U, 83 quadrupole couplings lay typically 10% from the measured ones, but small ones can be far off, and in four salts with nearly degenerate d orbitals Fe's Mössbauer splittings were mostly 1.6 to 3 times too large."}, "notes": ["The gradients are for atoms at rest. Vzz is the tensor's principal value of largest size. A coupling is the size of eQVzz/h, for the isotope's tabulated quadrupole moment Q (Stone, IAEA, INDC(NDS)-0833, 2021). A site's number counts its element's sites in the structure's order.", "The gradients are those of the magnetic state, whose order, uneven filling of the orbitals or slight distortion can give a site a gradient or an asymmetry that the structure's symmetry forbids. Where it makes a site's atoms differ, the largest is given. An NQR line leaves out the hyperfine field of that order, which would split it.", "The remaining notes are on the crystal's structure and ground state.", "Without a U, r²SCAN can turn an insulating oxide or halide with moments into a metal.", "r²SCAN can give a metal moments that are too large, or that the real one lacks, and can choose the wrong order."], "caution": "The crystal's structure or ground state is in some doubt; see the notes after the results.", "structure": {"cell": {"a": 4.015, "c": 29.402}, "sites": [["Ba", "4e", 0, 0, 0.2981], ["Ba", "4e", 0, 0, 0.4319], ["Ru", "2a", 0, 0, 0], ["Ru", "4e", 0, 0, 0.1378], ["O", "4c", 0, 0.5, 0], ["O", "4e", 0, 0, 0.0676], ["O", "4e", 0, 0, 0.2059], ["O", "8g", 0, 0.5, 0.1375]], "relaxed_in": "r²SCAN", "starting_structure": "a calculated one from the Alexandria database"}, "values": {"sites": {"Ba1": {"Vzz_1e21_V_per_m2": -0.78, "asymmetry": 0.0, "isotope": "137Ba", "quadrupole_coupling_size_MHz": 4.43, "highest_NQR_line_MHz": 2.21}, "Ba2": {"Vzz_1e21_V_per_m2": 0.99, "asymmetry": 0.0, "isotope": "137Ba", "quadrupole_coupling_size_MHz": 5.63, "highest_NQR_line_MHz": 2.82}, "Ru1": {"Vzz_1e21_V_per_m2": -1.28, "asymmetry": 0.0, "isotope": "101Ru", "quadrupole_coupling_size_MHz": 14.3, "highest_NQR_line_MHz": 4.28}, "Ru2": {"Vzz_1e21_V_per_m2": -2.3, "asymmetry": 0.0, "isotope": "101Ru", "quadrupole_coupling_size_MHz": 25.5, "highest_NQR_line_MHz": 7.66}, "O1": {"Vzz_1e21_V_per_m2": 11.7, "asymmetry": 0.04, "Vzz_axis": "at right angles to c (towards a neighbouring Ru)", "isotope": "17O", "quadrupole_coupling_size_MHz": 7.21, "highest_NQR_line_MHz": 2.16}, "O2": {"Vzz_1e21_V_per_m2": 10.1, "asymmetry": 0.0, "Vzz_axis": "along c (towards a neighbouring Ru)", "isotope": "17O", "quadrupole_coupling_size_MHz": 6.27, "highest_NQR_line_MHz": 1.88}, "O3": {"Vzz_1e21_V_per_m2": 8.79, "asymmetry": 0.0, "Vzz_axis": "along c (towards a neighbouring Ru)", "isotope": "17O", "quadrupole_coupling_size_MHz": 5.44, "highest_NQR_line_MHz": 1.63}, "O4": {"Vzz_1e21_V_per_m2": 10.9, "asymmetry": 0.02, "Vzz_axis": "at right angles to c (towards a neighbouring Ru)", "isotope": "17O", "quadrupole_coupling_size_MHz": 6.72, "highest_NQR_line_MHz": 2.02}}}, "ground_state": {"method": "r²SCAN", "program": "dft", "energy_above_hull_meV_per_atom": 22, "magnetic_order": "ferromagnetic", "kind_of_order_is_decided_in_this_method": false}, "notes_on_the_results": {"notes": ["By Löwdin's projections, O1's p orbital along the axis of Vzz holds 1.47 electrons, and the two across it 1.73 each on average; O2's p orbital along the axis of Vzz holds 1.49 electrons, and the two across it 1.71 each on average; O4's p orbital along the axis of Vzz holds 1.48 electrons, and the two across it 1.72 each on average. These counts move charge from anions to cations, so they compare only between sites with like neighbours, and to about 0.03 electron. In our tests such counts followed large changes of a gradient, but not always those of about 10%.", "At Ba1, Ba2, Ru1 and Ru2, a coarser mesh of k-points may change the gradient by up to a quarter, or by 0.04 × 10²¹ V/m² where it is small.", "The remaining notes are on the crystal's structure and ground state.", "The crystal lies 22 meV per atom above another structure of this formula, one from the Materials Project in space group Cmce.", "The magnetic order is undecided, since the lowest states are too close to rank with confidence.", "The ground state leaves out spin–orbit coupling, which is strong on Ru, and can change or remove the moments, and with them the order and any gap."]}, "run_times": {"this_property": ["r²SCAN single point with electric field gradients, 2 runs (17 atoms, spin-polarised): 27 s (400 k-points) and 58 s (1,024 k-points) on 16 vCPUs (AMD EPYC).", "r²SCAN single point (17 atoms, 576 k-points, spin-polarised): 34 s on 16 vCPUs (AMD EPYC).", "Together these used 32 vCPU-minutes."]}}